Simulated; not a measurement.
{"formula": "Y2SnCl8", "space_group": "C2/m", "property": "band gap", "method": {"name": "HSE06, without phonons or spin–orbit coupling, but for the values that name the coupling", "program": "dft", "known_error": "In our tests on 31 oxides and halides of Zn, Cd, Ga, In, Ge, Sn or Sb, HSE06's gap was nearly always narrower than the measured one, by 0.55 eV on average."}, "notes": ["HSE06's band edges were sought on its k-mesh, at points where the ground state's bands lie at or near their edges, and where its own levels pointed to a narrower gap. So a place that symmetry doesn't fix is usually taken from those bands, and is only rough.", "The change that spin–orbit coupling makes to the gap is from HSE06 made self-consistent with it.", "Coordinates of k are in the reciprocal axes of the conventional cell."], "structure": {"cell": {"a": 20.251, "b": 3.873, "c": 7.169, "beta": 89.38}, "sites": [["Y", "4i", 0.3378, 0, 0.6614], ["Sn", "2a", 0, 0, 0], ["Cl", "4i", 0.1122, 0, 0.5513], ["Cl", "4i", 0.1422, 0, 0.0575], ["Cl", "4i", 0.2622, 0, 0.3178], ["Cl", "4i", 0.4757, 0, 0.7293]], "relaxed_in": "r²SCAN+rVV10", "starting_structure": "a calculated one from the Alexandria database"}, "values": {"band_gap_eV": 3.46, "gap_type": "indirect", "valence_top_at": "zone-boundary point k = (0, 0, 0.5)", "conduction_bottom_at": "Γ", "least_direct_gap_eV": 3.68, "least_direct_gap_at": "near k = (0.46, 0, 0.21)", "band_gap_with_spin_orbit_eV": 3.43, "least_direct_gap_with_spin_orbit_eV": 3.65}, "ground_state": {"method": "r²SCAN+rVV10", "program": "dft", "energy_above_hull_meV_per_atom": 57, "band_gap_eV": 2.8, "band_gap_with_spin_orbit_eV": 2.78, "magnetic_order": "none"}, "run_times": {"this_property": ["HSE06 single point with band energies, 2 runs (11 atoms): 18 s (36 k-points, bands at 5 k-points) and 23 s (25 k-points, bands at 2 k-points) on 16 vCPUs (Intel Xeon).", "HSE06+SOC single point with band energies (11 atoms, 25 k-points, bands at 2 k-points): 38 s on 16 vCPUs (AMD EPYC).", "Together these used 21 vCPU-minutes."]}}